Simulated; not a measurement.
{"formula": "Sr6SeS5", "space_group": "C2/m", "property": "point defect", "of": {"defect": "Nd on Sr's site", "site": ["Sr", "4i", 0.2543, 0, 0.7466]}, "method": {"name": "HSE06 supercell at one k-point, with the atoms held where r²SCAN+rVV10 left them after a search in PBEsol, and corrected for its size, with the 4f electrons of Nd held in the core, as many as Nd³⁺ has", "program": "VASP 6.6.1, with our DFT code for the band gap and the permittivities, and pydefect 0.10.1 for the correction", "known_error": "This sort of defect wasn't checked systematically, but donors' levels deeper than 0.1 eV were 0.3 eV from measured ones on average, and anion vacancies' 0.5 eV; any level at which the 4f shell of Nd gains or loses an electron is missing, and so is any charge that needs one."}, "notes": ["Only the nearest neighbours are listed, so longer bonds may be left out.", "The remaining notes are on the crystal's structure and ground state.", "The gap in r²SCAN+rVV10 is typically 20 to 30% too narrow, by our tests."], "caution": "Some of these results are doubtful; see the notes after them.", "values": {"host_band_gap_eV": 3.35, "stable_charges": [1, 0], "further_charges_may_be_stable": true, "transition_levels": [{"charges": "+1/0", "above_valence_band_eV": 3.3, "below_conduction_band_eV": 0.05, "kind": "shallow donor"}]}, "structure": {"cell": {"a": 7.416, "b": 12.844, "c": 7.414, "beta": 109.48}, "sites": [["Sr", "4i", 0.2543, 0, 0.7466], ["Sr", "8j", 0.2464, 0.3306, 0.7477], ["Se", "2a", 0, 0, 0], ["S", "2d", 0, 0.5, 0.5], ["S", "4g", 0, 0.3333, 0], ["S", "4h", 0, 0.1659, 0.5]], "relaxed_in": "r²SCAN+rVV10", "starting_structure": "a calculated one from the Alexandria database"}, "ground_state": {"method": "r²SCAN+rVV10", "program": "our DFT code", "energy_above_hull_meV_per_atom": 4, "magnetic_order": "none"}, "notes_on_the_results": {"notes": ["Charges from +1 to −3 were calculated, in a supercell of 48 atoms whose images lie 11.3 Å apart. There, at one mean-value k-point, away from Γ, VASP relaxed 21 defect structures with PBEsol, and then, with r²SCAN+rVV10, the best at each charge that the defect held. A relaxation stops, often at its first step in the second functional, once it is predicted to gain under 4 meV more in the first or 8 meV in the second, and that gain is counted. One that runs out of steps may have up to 50 meV left. The size correction (after Kumagai and Oba) uses a static permittivity of 10.3. Of two sites it is on the one that is lowest at a charge of +1, by 0.00 eV in PBEsol. Its other charges were started only there, and on another site its levels may differ.", "VASP then ran HSE06 on three of the defect's structures and on the perfect cell, with the atoms held. Those are the states that were stable in r²SCAN or might become so, and the hybrid hasn't tested any other charge. The valence-band top is the perfect cell's highest level, moved by r²SCAN's step from its k-point to the true top, and the gap of 3.4 eV is HSE06's by our DFT code.", "As the Fermi level rises through the gap, the defect's charge goes from +1 to 0. (+1/0) is shallow: no deeper state of its electron was found, and a hydrogen-like model with a calculated band mass of 0.41 free-electron masses binds it by roughly 0.052 eV. No negative state was found to be stable in the gap (but no starting structure put a second electron into the first one's distortion).", "Counting from the valence-band top, the study from r²SCAN+rVV10's energies, in the same gap, has (+1/0) at 3.15 eV. That study's energy at a charge of 0 isn't plain r²SCAN's, whose self-interaction tends to spread a carrier. The trapped electron's energy is taken from its orbital, as calculated in the same structure without that carrier. Not all of that study's levels are settled.", "At a charge of +1, it has 5 S at 2.85 to 2.90 Å and 1 Se at 2.98 Å, where Sr had 5 S at 2.98 to 3.02 Å and 1 Se at 3.07 Å.", "The 4f electrons of Nd are held in the core, so any band edge, level or trapping that they would bring is left out. At a charge of −1 the extra electrons spread widely from each of the search's usual starting structures that settled in PBEsol, whose conduction band lies too low. So four distorted starting structures were relaxed again at a k-point where that band lies 0.40 eV higher. None gave a settled structure with those electrons localised in the gap. A DX centre isn't ruled out.", "These further numbers aren't settled. Another state at a charge of 0 isn't counted, since a carrier has a wide orbital, which in so small a cell gains too much by exchange with itself. If it is counted, then by HSE06's own states, at +1 and 0, (+1/0) lies 0.05 eV below the conduction-band bottom. The energy of so spread an electron depends on the cell. At its one k-point, the perfect crystal's lowest empty level lies 0.39 eV above the conduction-band bottom, and the electron gains up to 0.10 eV by exchange with itself.", "A shallow level's depth isn't the hybrid's own, since the model takes its mass and permittivity from the study in r²SCAN. HSE06 often makes so wide a gap too narrow, by a few tenths of an eV or, in the widest, by over 2 eV, so levels may lie further from one edge or both than is given, and one just inside the true gap may be missed."]}, "run_times": {"this_property": ["Our DFT code, r²SCAN single point, 2 runs (12 atoms): 9 s (3×3×3 k-mesh) and 21 s (5×5×5 k-mesh) on 4 vCPUs (AMD EPYC).", "Our DFT code, r²SCAN single point with band energies (12 atoms, 3×3×3 k-mesh, bands at 77 k-points): 9 s on 16 vCPUs (AMD EPYC).", "Our DFT code, r²SCAN single point with band energies, 2 runs (12 atoms, 3×3×3 k-mesh): 11 s (bands at 17 k-points) and 13 s (bands at 18 k-points) on 4 vCPUs (AMD EPYC).", "Our DFT code, HSE06 single point with band energies, 2 runs (12 atoms, 3×3×3 k-mesh): 45 s (bands at 3 k-points) and 54 s (bands at 1 k-point) on 16 vCPUs (AMD EPYC).", "Our DFT code, r²SCAN single point with band energies (12 atoms, 4×4×4 k-mesh, bands at 4 k-points): 11 s on 4 vCPUs (AMD EPYC).", "Our DFT code, r²SCAN DFPT Γ-point phonons, permittivity and Born charges with their ground state (12 atoms, 3×3×3 k-mesh, further k-points of its own for the field's response): 36 s on 16 vCPUs (AMD EPYC).", "pydefect, finite-size charge corrections, 30 runs: 2 to 3 s each on 4 vCPUs, summing to 61 s.", "Its runs, timed or not, include those on the perfect crystal, and the semilocal search for the defect's structures."]}}